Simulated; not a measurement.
{"formula": "NaCu2SbCl6", "space_group": "R-3", "property": "Bader charges", "method": {"name": "r²SCAN+rVV10, with Bader's analysis of the density", "program": "our DFT code", "known_error": "In our tests on over 100 crystals, our DFT code's and VASP's mean charges of an element differed by 0.01 e in the median, and by about 0.3 e at most, in perchlorates, where our DFT code's match a calculation with all the electrons."}, "notes": ["A Bader charge is not an oxidation state: in a salt it's usually smaller, and in an alloy it also counts how the atoms share the space.", "Our own script averages the atoms' charges, and gives any maximum of the density on a bond between two like atoms of a non-metal or metalloid to those atoms.", "The values leave out spin–orbit coupling.", "The remaining notes are on the crystal's structure and ground state.", "r²SCAN binds monovalent Cu in halides too weakly against divalent Cu and the metal, by 0.3 to 0.5 eV for each Cu atom in our tests against measurement. So it makes the real CuCl, CuBr and CuI unstable, and halides with less Cu too stable.", "r²SCAN+rVV10 puts Cu's and Ag's filled d levels too high, so such a compound's gap is typically 1 to 2 eV too narrow, and can close.", "With spin–orbit coupling a gap in r²SCAN+rVV10 is usually too narrow, so it needn't be nearer the real one than the gap without."], "values": {"mean_charges_e": {"Na": 0.88, "Cu": 0.67, "Sb": 1.67, "Cl": -0.65}, "mean_basin_volumes_Å3": {"Na": 8.9, "Cu": 16.4, "Sb": 18.9, "Cl": 29.4}}, "structure": {"cell": {"a": 6.675, "c": 18.459}, "sites": [["Na", "3a", 0, 0, 0], ["Cu", "6c", 0, 0, 0.2459], ["Sb", "3b", 0, 0, 0.5], ["Cl", "18f", 0.0012, 0.3385, 0.0846]], "relaxed_in": "r²SCAN+rVV10", "starting_structure": "a calculated one from the Alexandria database"}, "ground_state": {"method": "r²SCAN+rVV10", "program": "our DFT code", "energy_above_hull_meV_per_atom": 54, "magnetic_order": "none"}, "run_times": {"this_property": ["Our DFT code, r²SCAN+rVV10 single point with Bader charges (10 atoms, 196 k-points): 21 s on 4 vCPUs (Intel Xeon)."]}}